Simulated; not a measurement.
{"formula": "Ca2LaSbO6", "space_group": "Pc", "property": "Bader charges", "method": {"name": "r²SCAN, with Bader's analysis of the density", "program": "our DFT code", "known_error": "In our tests on over 100 crystals, our DFT code's and VASP's mean charges of an element differed by 0.01 e in the median, and by about 0.3 e at most, in perchlorates, where our DFT code's match a calculation with all the electrons."}, "notes": ["A Bader charge is not an oxidation state: in a salt it's usually smaller, and in an alloy it also counts how the atoms share the space.", "Our own script averages the atoms' charges, and gives any maximum of the density on a bond between two like atoms of a non-metal or metalloid to those atoms.", "The values leave out spin–orbit coupling.", "The remaining notes are on the crystal's structure and ground state.", "The gap in r²SCAN is typically 20 to 30% too narrow, by our tests."], "values": {"mean_charges_e": {"Ca": 1.59, "La": 2.15, "Sb": 3.03, "O": -1.39}, "mean_basin_volumes_Å3": {"Ca": 11.7, "La": 18.4, "Sb": 8.8, "O": 14.3}}, "structure": {"cell": {"a": 5.67, "b": 5.891, "c": 9.947, "beta": 124.74}, "sites": [["Ca", "2a", 0, 0.1965, 0], ["Ca", "2a", 0.2312, 0.2475, 0.7476], ["La", "2a", 0.4639, 0.3012, 0.4945], ["Sb", "2a", 0.7293, 0.249, 0.2456], ["O", "2a", 0.0651, 0.0664, 0.2983], ["O", "2a", 0.3927, 0.4312, 0.1938], ["O", "2a", 0.4859, 0.0288, 0.6801], ["O", "2a", 0.6156, 0.2963, 0.0171], ["O", "2a", 0.8511, 0.1983, 0.4758], ["O", "2a", 0.9708, 0.4693, 0.8123]], "relaxed_in": "r²SCAN", "starting_structure": "a calculated one from the Alexandria database"}, "ground_state": {"method": "r²SCAN", "program": "our DFT code", "energy_above_hull_meV_per_atom": 0, "magnetic_order": "none"}, "run_times": {"this_property": ["Our DFT code, r²SCAN single point with Bader charges (20 atoms, 150 k-points): 20 s on 16 vCPUs (AMD EPYC)."]}}